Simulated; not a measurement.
{"formula": "CsAgSrBr4", "space_group": "P2_1/m", "property": "band gap", "method": {"name": "HSE06, without phonons or spin–orbit coupling, but for the values that name the coupling", "program": "dft"}, "notes": ["Coordinates of k are in the reciprocal axes of the conventional cell."], "structure": {"cell": {"a": 7.099, "b": 7.381, "c": 9.803, "beta": 110.86}, "sites": [["Cs", "2e", 0.2164, 0.25, 0.0497], ["Ag", "2e", 0.7704, 0.25, 0.6833], ["Sr", "2e", 0.2313, 0.25, 0.5563], ["Br", "2e", 0.5364, 0.25, 0.4053], ["Br", "2e", 0.581, 0.25, 0.8663], ["Br", "4f", 0.0403, 0.5155, 0.7106]], "relaxed_in": "r²SCAN+rVV10", "starting_structure": "a calculated one from the Alexandria database"}, "values": {"band_gap_eV": 4.17, "gap_type": "indirect", "valence_top_at": "zone-boundary point k = (0.5, 0, 0)", "conduction_bottom_at": "Γ", "least_direct_gap_eV": 4.27, "least_direct_gap_at": "Γ", "band_gap_with_spin_orbit_eV": 4.15}, "ground_state": {"method": "r²SCAN+rVV10", "program": "dft", "energy_above_hull_meV_per_atom": 45, "band_gap_eV": 3.43, "magnetic_order": "none"}, "notes_on_the_results": {"notes": ["The gap with spin–orbit coupling is HSE06's, less the 0.02 eV that the coupling takes from the gap in r²SCAN on this structure."], "on_the_method": {"known_error": "In our tests on ten ionic halides to which it gave 4 to 6 eV, HSE06 was 1.1 to 2.6 eV narrower than the measured band gap."}}, "run_times": {"this_property": ["HSE06 single point with band energies (14 atoms, 12 k-points, bands at 5 k-points): 25 s on 16 vCPUs (Intel Xeon).", "r²SCAN single point (14 atoms, 24 k-points): 17 s on 4 vCPUs (Intel Xeon).", "r²SCAN single point (14 atoms, 90 k-points): 12 s on 16 vCPUs (Intel Xeon).", "r²SCAN single point with band energies (14 atoms, 24 k-points, bands at 76 k-points): 19 s on 16 vCPUs (Intel Xeon).", "r²SCAN single point with band energies (14 atoms, 24 k-points, bands at 16 k-points): 24 s on 4 vCPUs (Intel Xeon).", "r²SCAN+SOC single point with band energies (14 atoms, 24 k-points, with a search for the band edges over many further k-points): 33 s on 16 vCPUs (Intel Xeon).", "Together these used 26 vCPU-minutes.", "Of these, the runs added for a study of the band edges with spin–orbit coupling (methods run: r²SCAN, r²SCAN+SOC) used 20 vCPU-minutes.", "A calculation may also rest on runs that weren't added for it."]}}